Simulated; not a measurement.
{"formula": "C6H9N3O5", "space_group": "P-1", "property": "orbital make-up of the electronic states", "method": {"name": "r²SCAN+rVV10, with Löwdin's projections of the states", "program": "our DFT code", "known_error": "In our tests on 61 crystals, our DFT code and VASP agreed within 0.05 eV on a centre and 1 point on a share nine times in ten, but another choice of orbitals often changes a share by 10 to 60% of itself, and typically moves a centre by 0.1 eV, or by 0.3 for an early metal's d and 0.7 for a metal's p."}, "notes": ["Our DFT code projects the states on free atoms' orbitals, made orthogonal by Löwdin's method, and our own script averages over energy, so counts and shares are approximate.", "A shell's centre is the mean energy of the middle 80% of its filled states, over all its element's atoms, and its marks are the means around their 10% and 90% points. Its count includes its share of the bonds, so a formally empty shell has one too.", "Energies are from the valence-band top, and states are counted down to −12 eV. A shell may have gaps between its marks, so its centre is a mean and needn't be a level. Weight in a distant band can pull a mark far out, and the centre too.", "The shares of the highest filled and the lowest empty state are means over any states that are degenerate with them. Those within 0.3 eV can differ, since a flatter band nearby can outweigh that state.", "The rest of the states lies in shells that aren't named, such as most elements' outer s, or in no orbital, as between the atoms.", "The remaining notes are on the crystal's structure and ground state.", "In a crystal of molecules, the gap in r²SCAN+rVV10 was typically 35 to 45% narrower than by G₀W₀ in our tests."], "caution": "Some of these results are doubtful; see the notes after them.", "structure": {"cell": {"a": 6.065, "b": 6.289, "c": 11.03, "alpha": 74.81, "beta": 84.09, "gamma": 86.87}, "sites": [["C", "2i", 0.1689, 0.278, 0.3532], ["C", "2i", 0.1829, 0.5061, 0.3332], ["C", "2i", 0.1889, 0.1994, 0.2478], ["C", "2i", 0.229, 0.5618, 0.1194], ["C", "2i", 0.2851, 0.2877, 0.8299], ["C", "2i", 0.321, 0.1847, 0.7163], ["H", "2i", 0.1459, 0.1688, 0.4467], ["H", "2i", 0.1723, 0.5777, 0.4134], ["H", "2i", 0.1837, 0.0267, 0.2485], ["H", "2i", 0.2384, 0.2769, 0.0529], ["H", "2i", 0.2633, 0.8576, 0.9884], ["H", "2i", 0.2664, 0.6249, 0.9275], ["H", "2i", 0.31, 0.6436, 0.6239], ["H", "2i", 0.3398, 0.9098, 0.6675], ["H", "2i", 0.4609, 0.7729, 0.5092], ["O", "2i", 0.2673, 0.1588, 0.9382], ["O", "2i", 0.2779, 0.4933, 0.8017], ["O", "2i", 0.3239, 0.9702, 0.7466], ["O", "2i", 0.3295, 0.7901, 0.5655], ["O", "2i", 0.3446, 0.3021, 0.6082], ["N", "2i", 0.2105, 0.6468, 0.2205], ["N", "2i", 0.22, 0.3402, 0.1335], ["N", "2i", 0.2574, 0.6904, 0.004]], "relaxed_in": "r²SCAN+rVV10", "starting_structure": "a measured one from the Crystallography Open Database"}, "values": {"filled_shells": {"C 2p": {"electrons_per_atom": 2.3, "centre_eV": -5.68, "lower_mark_eV": -9.9, "upper_mark_eV": -1.9}, "H 1s": {"electrons_per_atom": 0.5, "centre_eV": -6.86, "lower_mark_eV": -10.0, "upper_mark_eV": -3.9}, "O 2p": {"electrons_per_atom": 4.7, "centre_eV": -3.72, "lower_mark_eV": -7.8, "upper_mark_eV": -0.8}, "N 2p": {"electrons_per_atom": 3.7, "centre_eV": -4.92, "lower_mark_eV": -10.0, "upper_mark_eV": -0.5}}, "shares_within_0.3_eV_of_the_valence_band_top_percent": {"N 2p": 60, "C 2p": 30, "O 2p": 9, "the rest": 1}, "shares_within_0.3_eV_of_the_conduction_band_bottom_percent": {"C 2p": 63, "N 2p": 25, "O 2p": 7, "the rest": 4}, "shares_of_the_highest_filled_state_percent": {"N 2p": 62, "C 2p": 30, "O 2p": 7, "the rest": 1}, "shares_of_the_lowest_empty_state_percent": {"C 2p": 62, "N 2p": 21, "O 2p": 11, "H 1s": 1, "the rest": 5}}, "ground_state": {"method": "r²SCAN+rVV10", "program": "our DFT code", "energy_above_hull_meV_per_atom": 147, "magnetic_order": "none"}, "notes_on_the_results": {"notes": ["What a shell has below the lowest energy that is counted, as in the 2s bands of N, O and F, is left out, so its count can be short. That limit may run through a band here, so the marks and centres of H 1s may depend on it.", "The remaining notes are on the crystal's structure and ground state.", "Its volume ends 5% smaller than in the measured structure from which it began. The calculation leaves out thermal and zero-point expansion."]}, "run_times": {"this_property": ["Our DFT code, r²SCAN+rVV10 single point with density of states (46 atoms, 48 k-points, 486-point k-mesh for the density of states): 88 s on 16 vCPUs (AMD EPYC)."]}}